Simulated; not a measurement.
{"formula": "Pr5Ru3Al2", "space_group": "I2_13", "property": "optical response and colour of a metal", "method": {"name": "r²SCAN", "program": "our DFT code", "known_error": "In our tests on 21 metals, its reflectance near 633 nm missed the measured one by 4 percentage points in the median, but by 19 to 28 in copper, TiN and AuAl₂, and in an earlier test by 38 in VN."}, "notes": ["The spectrum is that of independent particles, without local fields or spin–orbit coupling. The free electrons' damping isn't calculated, but taken as 0.1 eV. The transitions between bands are smeared by 0.1 eV, and their lifetimes, which would smooth peaks and dips, are left out.", "A reflectance is a flat surface's at normal incidence, and the colour is that of its mirror reflection in daylight. They and ε are means over polarisations. The film is free-standing and has that mean ε, and the sunlight is AM1.5G. The sphere is far smaller than the wavelength, and a value for a range is a mean over photon energy.", "The 4f electrons of Pr are held in the core, so every transition from or to them is missing.", "The lowest plasmon is taken as the first energy at which ε₁ rises through zero with an ε₂ under 2, or under 5 if that zero is sharp. The strongest peak of energy loss can lie far higher. Over 8 eV ε₁ often grazes zero, so the plasmon can be many eV wide, and another zero could have counted. Its energy hasn't been tested against measurement.", "The remaining notes are on the crystal's structure and ground state.", "Pr is calculated as trivalent, with its 4f electrons held in the core, so their moment and levels are left out. Its PAW file is pslibrary's, regenerated with an added f projector that was set by agreement with VASP."], "structure": {"cell": {"a": 9.919}, "sites": [["Pr", "8a", 0.1065, 0.1065, 0.1065], ["Pr", "12b", 0.4343, 0, 0.25], ["Ru", "12b", 0.8658, 0, 0.25], ["Al", "8a", 0.2943, 0.2943, 0.2943]], "relaxed_in": "r²SCAN", "starting_structure": "a calculated one from the Materials Project"}, "values": {"unscreened_plasma_energy_of_free_electrons_eV": 1.92, "lowest_plasmon_eV": 13.06, "interband_onset_eV": null, "reflectance_percent": {"450 nm": 56, "550 nm": 58, "633 nm": 55, "650 nm": 55}, "permittivity_at_633_nm": {"ε1": 7.1, "ε2": 27}, "interband_ε2": {"0.5 eV": 53, "0.75 eV": 41, "1 eV": 28, "1.25 eV": 26, "1.5 eV": 30, "2 eV": 27, "3 eV": 19, "5 eV": 6.9}, "colour_CIELAB": {"L*": 80, "a*": -1, "b*": 0, "C*": 1}, "sunlight_absorbed_by_an_opaque_piece_percent": 43, "daylight_through_a_10_nm_film_percent": 16, "absorption_of_a_small_sphere_in_water_um2_per_um3": {"400 to 700 nm": 11, "700 to 1350 nm": 3.9}, "mean_interband_ε2_from_800_to_2500_nm": 34}, "ground_state": {"method": "r²SCAN", "program": "our DFT code", "energy_above_hull_meV_per_atom": 3, "magnetic_order_without_4f_moments": "none"}, "notes_on_the_results": {"notes": ["The mean ε₁ first rises through zero at 0.30 eV, but with an ε₂ of 88 that is too damped to count as a plasmon. The lowest zero that is sharp, or has little loss, is the plasmon at 13.06 eV.", "The mean ε₂ of the transitions between bands is already over 1 at 0.3 eV, the lowest energy that is looked at, so no onset is given. A clear window, in which it stays under 1 just above the plasmon, is looked for only where the plasmon lies under 5 eV.", "The absorption of a small sphere of it in water has no strong, clear peak between 0.5 and 5 eV, but rises to 78 μm² per μm³ by 5 eV. The sphere's plasmon needs ε₁ near −3.5 and a small ε₂."]}, "run_times": {"this_property": ["Our DFT code, r²SCAN single point with independent-particle optics (20 atoms, 5×5×5 k-mesh, 215 empty bands, k·p interpolation between the k-points): 37 min on 4 vCPUs (AMD EPYC)."]}}